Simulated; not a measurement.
{"formula": "PbAt4O12", "space_group": "P-1", "property": "electric field gradients and quadrupole couplings", "method": {"name": "r²SCAN", "program": "dft", "known_error": "In our tests on 74 crystals, 83 quadrupole couplings of various elements lay typically 10% from the measured ones, and within 25% four times in five, though small ones can be far off."}, "notes": ["The gradients are for atoms at rest. Vzz is the tensor's principal value of largest size. A coupling is the size of eQVzz/h, for the isotope's tabulated quadrupole moment Q (Stone, IAEA, INDC(NDS)-0833, 2021). A site's number counts its element's sites in the structure's order.", "Spin–orbit coupling is left out, which can move the gradients at and beside Pb and At. In our tests it moved some heavy elements' by next to nothing, and Bi's in Bi₂Se₃ by over half.", "We haven't compared a gradient at Pb, At1 and At2 with measurement, so the known error doesn't cover it.", "The remaining notes are on the crystal's structure and ground state.", "Nearly all the compounds of At from which the hull is built are copies of like elements' compounds, so a missing competing phase is likelier than usual.", "Spin–orbit coupling, left out unless a result names it, is strong in At. In our r²SCAN tests it raised four astatides' formation energies by 0.2 eV per At atom, lowered KAtF₄'s by as much, and narrowed the astatides' gaps by up to 0.9 eV.", "The gap in r²SCAN is typically 20 to 30% too narrow, by our tests.", "With spin–orbit coupling a gap in r²SCAN is usually too narrow, so it needn't be nearer the real one than the gap without."], "caution": "Some of these results are doubtful; see the notes after them.", "values": {"sites": {"Pb": {"Vzz_1e21_V_per_m2": 21.3, "asymmetry": 0.93}, "At1": {"Vzz_1e21_V_per_m2": -63.4, "asymmetry": 0.43}, "At2": {"Vzz_1e21_V_per_m2": 67.2, "asymmetry": 0.94}, "O1": {"Vzz_1e21_V_per_m2": 13.4, "asymmetry": 0.76, "Vzz_axis": "at 19° to its shortest bond (to At)", "isotope": "17O", "quadrupole_coupling_size_MHz": 8.27, "highest_NQR_line_MHz": 2.27}, "O2": {"Vzz_1e21_V_per_m2": 11.7, "asymmetry": 0.62, "Vzz_axis": "towards a neighbouring At", "isotope": "17O", "quadrupole_coupling_size_MHz": 7.22, "highest_NQR_line_MHz": 2.03}, "O3": {"Vzz_1e21_V_per_m2": -10.2, "asymmetry": 0.89, "Vzz_axis": "at 89° to its shortest bond (to At)", "isotope": "17O", "quadrupole_coupling_size_MHz": 6.29, "highest_NQR_line_MHz": 1.69}, "O4": {"Vzz_1e21_V_per_m2": 10.0, "asymmetry": 0.42, "Vzz_axis": "towards a neighbouring At", "isotope": "17O", "quadrupole_coupling_size_MHz": 6.22, "highest_NQR_line_MHz": 1.81}, "O5": {"Vzz_1e21_V_per_m2": 14.9, "asymmetry": 0.23, "Vzz_axis": "towards a neighbouring At", "isotope": "17O", "quadrupole_coupling_size_MHz": 9.24, "highest_NQR_line_MHz": 2.75}, "O6": {"Vzz_1e21_V_per_m2": 14.0, "asymmetry": 0.5, "Vzz_axis": "at 12° to its shortest bond (to At)", "isotope": "17O", "quadrupole_coupling_size_MHz": 8.66, "highest_NQR_line_MHz": 2.49}}}, "structure": {"cell": {"a": 5.295, "b": 5.909, "c": 8.63, "alpha": 89.62, "beta": 86.74, "gamma": 90.76}, "sites": [["Pb", "1a", 0, 0, 0], ["At", "2i", -0.0119, 0.2747, 0.6493], ["At", "2i", 0.5087, 0.2281, 0.2878], ["O", "2i", 0.1469, 0.2686, 0.851], ["O", "2i", 0.1741, 0.5701, 0.5996], ["O", "2i", 0.2093, 0.0409, 0.2115], ["O", "2i", 0.2608, 0.0945, 0.545], ["O", "2i", 0.3453, 0.5069, 0.2463], ["O", "2i", 0.3044, 0.7836, 0.9129]], "relaxed_in": "r²SCAN", "starting_structure": "a guess, made by putting other elements into another crystal's structure, with its cell estimated from like compounds, by learned potentials and a fit to DFT's volumes"}, "ground_state": {"method": "r²SCAN", "program": "dft", "energy_above_hull_meV_per_atom": 72, "magnetic_order": "none"}, "notes_on_the_results": {"notes": ["By Löwdin's projections, O1's p orbital along the axis of Vzz holds 1.40 electrons, and the two across it 1.76 each on average; O5's p orbital along the axis of Vzz holds 1.39 electrons, and the two across it 1.81 each on average; O6's p orbital along the axis of Vzz holds 1.39 electrons, and the two across it 1.78 each on average. These counts move charge from anions to cations, so they compare only between sites with like neighbours, and to about 0.03 electron. In our tests such counts followed large changes of a gradient, but not always those of about 10%.", "Where the asymmetry is near 1, Vzz's sign and axis say little."]}, "run_times": {"this_property": ["r²SCAN single point with electric field gradients (17 atoms, 140 k-points): 15 s on 16 vCPUs (Intel Xeon).", "r²SCAN single point (17 atoms, 140 k-points): 15 s on 16 vCPUs (AMD EPYC).", "Together these used 8.0 vCPU-minutes."]}}